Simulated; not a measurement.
{"formula": "ZnBeSe2", "space_group": "I-42d", "property": "point defect", "of": {"defect": "Li on Be's site"}, "method": {"name": "HSE06 supercell at one k-point, with the atoms held where r²SCAN left them after a search in PBEsol, and corrected for its size", "program": "VASP 6.6.1, with our DFT code for the band gap and the permittivities, and pydefect 0.10.1 for the correction", "known_error": "Only two deep acceptors' levels were checked, which were 0.06 and 0.13 eV deeper than measured; it binds localised holes less deeply than our study in r²SCAN, by up to 2 eV in the widest gaps."}, "notes": ["Charges from +1 to −1 were calculated, in a supercell of 48 atoms whose images lie 10.1 Å apart. There, at one mean-value k-point, away from Γ, VASP relaxed eight defect structures with PBEsol, and then, with r²SCAN, the best at each charge that the defect held. A relaxation stops, often at its first step in the second functional, once it is predicted to gain under 4 meV more in the first or 8 meV in the second, and that gain is counted. One that runs out of steps may have up to 50 meV left. The size correction (after Kumagai and Oba) uses a static permittivity of 8.6 to 8.7 by axis.", "Only the nearest neighbours are listed, so longer bonds may be left out.", "The remaining notes are on the crystal's structure and ground state.", "The gap in r²SCAN is typically 20 to 30% too narrow, by our tests."], "caution": "Some of these results are doubtful; see the notes after them.", "values": {"host_band_gap_eV": 3.61, "stable_charges": [0, -1], "further_charges_may_be_stable": true, "transition_levels": [{"charges": "0/-1", "above_valence_band_eV": null, "below_conduction_band_eV": null}]}, "structure": {"cell": {"a": 5.434, "c": 10.711}, "sites": [["Zn", "4a", 0, 0, 0], ["Be", "4b", 0, 0, 0.5], ["Se", "8d", 0.2815, 0.25, 0.125]], "relaxed_in": "r²SCAN", "starting_structure": "a calculated one, made by putting other elements into a structure from the Materials Project or the Crystallography Open Database and relaxing it with the learned potential PET-OMat"}, "ground_state": {"method": "r²SCAN", "program": "our DFT code", "energy_above_hull_meV_per_atom": 10, "magnetic_order": "none"}, "notes_on_the_results": {"notes": ["VASP then ran HSE06 on three of the defect's structures and on the perfect cell, with the atoms held. Those are the states that were stable in r²SCAN or might become so, and the hybrid hasn't tested any other charge. The valence-band top is the perfect cell's highest level, moved by r²SCAN's step from its k-point to the true top, and the gap of 3.6 eV is HSE06's by our DFT code.", "A carrier is widely spread in the hybrid. In so small a cell its exchange with itself and the size correction then make its level too deep, so that isn't settled. In our tests such acceptors came out 0.15 to 0.35 eV deeper than measured.", "As the Fermi level rises through the gap, the defect's charge goes from 0 to −1. (0/−1) isn't settled, and came out 0.34 eV above the valence-band top and 3.27 eV below the conduction-band bottom. No positive state was found to be stable in the gap (but no starting structure put a second hole into the first one's distortion).", "Counting from the valence-band top, the study from r²SCAN's energies, in the same gap, has (0/−1) at 0.23 eV. That study's energy at a charge of 0 isn't plain r²SCAN's, whose self-interaction tends to spread a carrier. The trapped hole's energy is taken from its orbital, as calculated in the same structure without that carrier.", "At a charge of −1, it has 4 Se at 2.40 Å, where Be had 4 Se at 2.25 Å. At a charge of 0, with one unpaired electron and 42% of the atoms' spin on five Se, it has 4 Se at 2.39 to 2.44 Å, where Be had 4 Se at 2.25 Å.", "At a charge of 0 a carrier has a wide orbital, which in so small a cell gains up to 0.14 eV too much by exchange with itself, so it may be bound that much less.", "HSE06 often makes so wide a gap too narrow, by a few tenths of an eV or, in the widest, by over 2 eV, so levels may lie further from one edge or both than is given, and one just inside the true gap may be missed."]}, "run_times": {"this_property": ["Our DFT code, r²SCAN single point (8 atoms, 75 k-points): 7 s on 4 vCPUs (AMD EPYC).", "Our DFT code, HSE06 single point with band energies (8 atoms, 32 k-points, bands at 1 k-point): 26 s on 16 vCPUs (AMD EPYC).", "Our DFT code, r²SCAN single point with band energies (8 atoms, 147 k-points, bands at 4 k-points): 8 s on 4 vCPUs (AMD EPYC).", "Our DFT code, r²SCAN DFPT Γ-point phonons, permittivity and Born charges with their ground state (8 atoms, 75 k-points, further k-points of its own for the field's response): 17 s on 16 vCPUs (AMD EPYC).", "pydefect, finite-size charge corrections, 11 runs: 2 to 3 s each on 4 vCPUs, summing to 24 s.", "Its runs, timed or not, include those on the perfect crystal, and the semilocal search for the defect's structures."]}}